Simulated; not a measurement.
{"formula": "Sr4Ta2O9", "space_group": "P6_3/m", "property": "thermal expansion", "method": {"name": "harmonic phonons by finite displacements in r²SCAN", "program": "Our DFT code for the forces and phonopy 4.13 for the interpolation, with our own scripts for the force constants and sums", "known_error": "In our tests of r²SCAN, 11 of 136 crystals with a measured structure had an imaginary mode, and in 7 crystals whose lowest mode was at 20i to 73i cm⁻¹, VASP's lay within 9 cm⁻¹ of it."}, "notes": ["The values leave out spin–orbit coupling.", "The remaining notes are on the crystal's structure and ground state.", "In a wide-gap oxide of Ti, V, Nb, Ta, Mo or W, the gap in r²SCAN is typically 0 to 15% below the measured edge of absorption, by our tests."], "caution": "Some of these results are doubtful; see the notes after them.", "values": {"mean_linear_expansion_at_300_K_1e-6_per_K": null}, "structure": {"cell": {"a": 5.885, "c": 15.69}, "sites": [["Sr", "2a", 0, 0, 0.25], ["Sr", "2b", 0, 0, 0], ["Sr", "4f", "1/3", "2/3", 0.1375], ["Ta", "4f", "1/3", "2/3", 0.6548], ["O", "6h", 0.4495, 0.04, 0.25], ["O", "12i", 0.0823, 0.3506, 0.6029]], "relaxed_in": "r²SCAN", "starting_structure": "a calculated one from the Alexandria database"}, "ground_state": {"method": "r²SCAN", "program": "our DFT code", "energy_above_hull_meV_per_atom": 7, "magnetic_order": "none"}, "notes_on_the_results": {"notes": ["No expansion was calculated, since the quasi-harmonic approximation needs every phonon to be real.", "There are imaginary modes at 1 of the 5 wavevectors that were calculated. The lowest calculated mode is 33i cm⁻¹ at K. It has 73% of its kinetic energy on Sr and 18% on O. Sr moves furthest. So the crystal would distort at 0 K, unless zero-point motion prevents it. Heat can make such a structure stable, which harmonic phonons can't show.", "The remaining notes are on the crystal's structure and ground state.", "The crystal lies 7 meV per atom above another structure of this formula, one from Alexandria in space group P2_1/c."]}, "run_times": {"this_property": ["Our DFT code, r²SCAN single point, 2 runs (30 atoms): 17 s (32 k-points) and 26 s (54 k-points) on 4 vCPUs (AMD EPYC).", "Our DFT code, r²SCAN single point, 93 runs: from 12 s (30 atoms, 32 k-points) to 85 s (90 atoms, 18 k-points) on 16 vCPUs, summing to 57 min.", "Our DFT code, r²SCAN DFPT permittivity and Born charges with their ground state (30 atoms, 32 k-points, further k-points of its own for the field's response): 27 s on 16 vCPUs (AMD EPYC).", "phonopy, phonon spectrum and thermal properties from given force constants (30 atoms): 15 s on 4 vCPUs (Intel Xeon).", "phonopy, phonon density of states from given force constants (30 atoms): 3 s on 4 vCPUs (Intel Xeon).", "Together these used 16 vCPU-hours."]}}